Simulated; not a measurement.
{"formula": "BaZrF6", "space_group": "P2_1/c", "property": "spin–orbit splittings at the band edges", "method": {"name": "r²SCAN with spin–orbit coupling", "program": "dft", "known_error": "In our tests on 11 semiconductors with no atom heavier than tellurium, r²SCAN's split-off energies were typically 5% under the measured ones (in Carrier and Wei, arXiv:cond-mat/0403409), while its gaps are usually too narrow, and its spin splittings have had only one test against measurement (Sakano et al., arXiv:1205.3005)."}, "notes": ["The bands, and so the gap, were made self-consistent with spin–orbit coupling, with no atom moved.", "The crystal has an inversion, which with time reversal keeps every level twofold, so no band's spins are split.", "Coordinates of k are in the reciprocal axes of the conventional cell.", "The remaining notes are on the crystal's structure and ground state.", "The gap of a halide in r²SCAN is typically 25 to 35% too narrow, by our tests."], "values": {"r²SCAN_gap_without_the_coupling_eV": 7.26, "r²SCAN_gap_with_the_coupling_eV": 7.26, "valence_top_at": "Γ", "conduction_bottom_at": "zone-boundary point k = (0.5, 0, 0)", "valence_spin_splitting_meV": 0, "valence_spin_splitting_coefficient_α_eV_Å": 0, "conduction_spin_splitting_meV": 0, "conduction_spin_splitting_coefficient_α_eV_Å": 0}, "structure": {"cell": {"a": 6.527, "b": 9.502, "c": 9.199, "beta": 127.25}, "sites": [["Ba", "4e", 0.0892, 0.181, 0.3618], ["Zr", "4e", 0.3802, 0.5362, 0.6355], ["F", "4e", 0.0485, 0.0316, 0.8855], ["F", "4e", 0.1803, 0.719, 0.5302], ["F", "4e", 0.228, 0.04, 0.6777], ["F", "4e", 0.3371, 0.1551, 0.2106], ["F", "4e", 0.426, 0.6041, 0.8595], ["F", "4e", 0.483, 0.6234, 0.4707]], "relaxed_in": "r²SCAN", "starting_structure": "a measured one from the Crystallography Open Database"}, "ground_state": {"method": "r²SCAN", "program": "dft", "energy_above_hull_meV_per_atom": 0, "magnetic_order": "none"}, "notes_on_the_results": {"notes": ["Without the coupling, neither edge is a threefold level that lies clear of the other bands, so no split-off energy is given."]}, "run_times": {"this_property": ["r²SCAN+SOC single point with band energies (32 atoms, 24 k-points, with a search for the band edges over many further k-points): 28 s on 16 vCPUs (AMD EPYC)."]}}